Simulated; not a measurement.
{"formula": "Zn(NH3)CO3", "space_group": "Pna2_1", "property": "Raman spectrum", "method": {"name": "harmonic modes at Γ, from force constants by displacements in r²SCAN+rVV10, and Born charges and Raman tensors by perturbation theory in r²SCAN, with Placzek's formula for a powder's areas at 532 nm and 300 K, off resonance", "program": "The DFT code, with our own scripts for the modes, their symmetries and their areas", "known_error": "In our tests on 40 insulators, half of 110 measured Raman lines were met within 1.4%, and nine in ten within 7%; the line of largest area was the one that is measured strongest in 8 of 10 crystals (whose spectra we took from memory), and no efficiency was set against a measured one."}, "notes": ["Strongest means of largest area. Widths aren't calculated, and a narrow line may stand taller.", "Only a few kinds of bond are examined in naming a mode's motion, so it may also stretch others.", "Polar modes are given at their transverse frequencies, with only the Raman area that is scattered within about 15 cm⁻¹ of those. Their longitudinal and oblique waves scatter at other frequencies, and are left out of the lines, the total and the shares.", "The remaining notes are on the crystal's structure and ground state.", "The gap in r²SCAN+rVV10 is typically 20 to 30% too narrow, by our tests."], "structure": {"cell": {"a": 9.197, "b": 7.544, "c": 5.256}, "sites": [["Zn", "4a", 0.1426, 0.1825, 0], ["C", "4a", 0.122, 0.8616, 0.2578], ["O", "4a", 0.0148, 0.1065, 0.7241], ["O", "4a", 0.1606, 0.7188, 0.3731], ["O", "4a", 0.218, 0.9687, 0.1745], ["N", "4a", 0.0607, 0.3455, 0.2605], ["H", "4a", 0.0446, 0.6304, 0.7112], ["H", "4a", 0.0612, 0.2818, 0.4321], ["H", "4a", 0.11, 0.4654, 0.2861]], "relaxed_in": "r²SCAN+rVV10", "starting_structure": "a calculated one from the Materials Project"}, "values": {"lines_allowed_by_symmetry": 105, "strongest_line_cm-1": 3368, "strongest_line_percent_of_area": 21, "strongest_line_efficiency_1e-9_per_cm_per_sr": 65, "total_efficiency_1e-9_per_cm_per_sr": 300, "lines": [{"frequency_cm-1": 45, "symmetry": "A2", "area_percent_of_strongest": null, "kinetic_energy_and_motion": "Zn 52%, O 28%"}, {"frequency_cm-1": 49, "symmetry": "A1", "area_percent_of_strongest": null, "kinetic_energy_and_motion": "Zn 54%, O 29%"}, {"frequency_cm-1": 70, "symmetry": "B2", "area_percent_of_strongest": 4, "kinetic_energy_and_motion": "Zn 53%, O 35%"}, {"frequency_cm-1": 70, "symmetry": "B1", "area_percent_of_strongest": "<1", "kinetic_energy_and_motion": "Zn 48%, O 32%"}, {"frequency_cm-1": 77, "symmetry": "A1", "area_percent_of_strongest": 2, "kinetic_energy_and_motion": "Zn 56%, O 30%"}, {"frequency_cm-1": 78, "symmetry": "B1", "area_percent_of_strongest": 2, "kinetic_energy_and_motion": "Zn 38%, O 36%"}, {"frequency_cm-1": 81, "symmetry": "A2", "area_percent_of_strongest": "<1", "kinetic_energy_and_motion": "O 49%, Zn 27%"}, {"frequency_cm-1": 94, "symmetry": "A2", "area_percent_of_strongest": 4, "kinetic_energy_and_motion": "O 55%, Zn 19%"}, {"frequency_cm-1": 102, "symmetry": "B2", "area_percent_of_strongest": "<1", "kinetic_energy_and_motion": "Zn 57%, O 36%"}, {"frequency_cm-1": 121, "symmetry": "B2", "area_percent_of_strongest": 15, "kinetic_energy_and_motion": "O 74%; turns CO₃ groups"}, {"frequency_cm-1": 122, "symmetry": "A1", "area_percent_of_strongest": 23, "kinetic_energy_and_motion": "O 78%"}, {"frequency_cm-1": 129, "symmetry": "A2", "area_percent_of_strongest": "<1", "kinetic_energy_and_motion": "Zn 57%, O 37%"}, {"frequency_cm-1": 135, "symmetry": "B1", "area_percent_of_strongest": 10, "kinetic_energy_and_motion": "O 61%, Zn 29%"}, {"frequency_cm-1": 136, "symmetry": "A1", "area_percent_of_strongest": 34, "kinetic_energy_and_motion": "O 64%"}, {"frequency_cm-1": 137, "symmetry": "B2", "area_percent_of_strongest": 8, "kinetic_energy_and_motion": "O 46%, Zn 22%, N 20%"}, {"frequency_cm-1": 146, "symmetry": "A2", "area_percent_of_strongest": "<1", "kinetic_energy_and_motion": "O 41%, Zn 34%, N 17%"}, {"frequency_cm-1": 151, "symmetry": "B1", "area_percent_of_strongest": 17, "kinetic_energy_and_motion": "O 78%; turns CO₃ groups"}, {"frequency_cm-1": 155, "symmetry": "A1", "area_percent_of_strongest": 4, "kinetic_energy_and_motion": "N 42%, O 27%, Zn 16%"}, {"frequency_cm-1": 161, "symmetry": "A2", "area_percent_of_strongest": 1, "kinetic_energy_and_motion": "N 43%, Zn 31%, H 18%; shifts NH₃ groups"}, {"frequency_cm-1": 164, "symmetry": "B2", "area_percent_of_strongest": 1, "kinetic_energy_and_motion": "N 38%, O 31%, H 16%"}, {"frequency_cm-1": 178, "symmetry": "A1", "area_percent_of_strongest": 10, "kinetic_energy_and_motion": "O 64%, N 18%; turns CO₃ groups"}, {"frequency_cm-1": 184, "symmetry": "B1", "area_percent_of_strongest": 6, "kinetic_energy_and_motion": "N 49%, Zn 23%, H 23%; shifts NH₃ groups"}, {"frequency_cm-1": 187, "symmetry": "B2", "area_percent_of_strongest": 4, "kinetic_energy_and_motion": "N 44%, O 30%; shifts NH₃ groups"}, {"frequency_cm-1": 196, "symmetry": "A2", "area_percent_of_strongest": "<1", "kinetic_energy_and_motion": "O 78%; turns CO₃ groups"}, {"frequency_cm-1": 197, "symmetry": "B1", "area_percent_of_strongest": "<1", "kinetic_energy_and_motion": "O 34%, N 32%, Zn 19%"}, {"frequency_cm-1": 205, "symmetry": "A1", "area_percent_of_strongest": 2, "kinetic_energy_and_motion": "N 60%, H 21%; shifts NH₃ groups"}, {"frequency_cm-1": 206, "symmetry": "B1", "area_percent_of_strongest": 2, "kinetic_energy_and_motion": "O 47%, N 34%"}, {"frequency_cm-1": 218, "symmetry": "A2", "area_percent_of_strongest": 2, "kinetic_energy_and_motion": "N 48%, O 32%, H 17%; shifts NH₃ groups"}, {"frequency_cm-1": 221, "symmetry": "B2", "area_percent_of_strongest": "<1", "kinetic_energy_and_motion": "O 44%, N 34%"}, {"frequency_cm-1": 273, "symmetry": "A1", "area_percent_of_strongest": 1, "kinetic_energy_and_motion": "H 70%; turns NH₃ groups"}, {"frequency_cm-1": 276, "symmetry": "B2", "area_percent_of_strongest": 3, "kinetic_energy_and_motion": "H 92%; turns NH₃ groups"}, {"frequency_cm-1": 277, "symmetry": "B1", "area_percent_of_strongest": "<1", "kinetic_energy_and_motion": "H 92%; turns NH₃ groups"}, {"frequency_cm-1": 280, "symmetry": "A2", "area_percent_of_strongest": 1, "kinetic_energy_and_motion": "H 88%; turns NH₃ groups"}, {"frequency_cm-1": 290, "symmetry": "B2", "area_percent_of_strongest": "<1", "kinetic_energy_and_motion": "O 59%, Zn 25%; shifts CO₃ groups"}, {"frequency_cm-1": 291, "symmetry": "A1", "area_percent_of_strongest": 1, "kinetic_energy_and_motion": "O 45%, Zn 25%, H 20%"}, {"frequency_cm-1": 317, "symmetry": "B1", "area_percent_of_strongest": "<1", "kinetic_energy_and_motion": "O 56%, Zn 30%"}, {"frequency_cm-1": 319, "symmetry": "A2", "area_percent_of_strongest": 3, "kinetic_energy_and_motion": "O 64%; shifts CO₃ groups"}, {"frequency_cm-1": 321, "symmetry": "B2", "area_percent_of_strongest": "<1", "kinetic_energy_and_motion": "O 73%; shifts CO₃ groups"}, {"frequency_cm-1": 330, "symmetry": "A1", "area_percent_of_strongest": 1, "kinetic_energy_and_motion": "O 57%, Zn 26%"}, {"frequency_cm-1": 332, "symmetry": "A2", "area_percent_of_strongest": "<1", "kinetic_energy_and_motion": "O 66%, Zn 18%; shifts CO₃ groups"}, {"frequency_cm-1": 335, "symmetry": "B1", "area_percent_of_strongest": 1, "kinetic_energy_and_motion": "O 70%; shifts CO₃ groups"}, {"frequency_cm-1": 378, "symmetry": "A1", "area_percent_of_strongest": 35, "kinetic_energy_and_motion": "O 86%; turns CO₃ groups"}, {"frequency_cm-1": 380, "symmetry": "B1", "area_percent_of_strongest": 9, "kinetic_energy_and_motion": "O 80%; turns CO₃ groups"}, {"frequency_cm-1": 381, "symmetry": "A2", "area_percent_of_strongest": 1, "kinetic_energy_and_motion": "O 74%, Zn 21%; turns CO₃ groups"}, {"frequency_cm-1": 393, "symmetry": "B2", "area_percent_of_strongest": 1, "kinetic_energy_and_motion": "O 70%, Zn 24%; turns CO₃ groups"}, {"frequency_cm-1": 452, "symmetry": "A1", "area_percent_of_strongest": 15, "kinetic_energy_and_motion": "N 67%, Zn 17%, H 16%; shifts NH₃ groups"}, {"frequency_cm-1": 453, "symmetry": "A2", "area_percent_of_strongest": 1, "kinetic_energy_and_motion": "N 64%, Zn 19%; shifts NH₃ groups"}, {"frequency_cm-1": 454, "symmetry": "B1", "area_percent_of_strongest": 2, "kinetic_energy_and_motion": "N 67%, Zn 18%; shifts NH₃ groups"}, {"frequency_cm-1": 457, "symmetry": "B2", "area_percent_of_strongest": 2, "kinetic_energy_and_motion": "N 67%, Zn 17%; shifts NH₃ groups"}, {"frequency_cm-1": 664, "symmetry": "B1", "area_percent_of_strongest": 1, "kinetic_energy_and_motion": "H 85%; turns NH₃ groups"}, {"frequency_cm-1": 673, "symmetry": "B2", "area_percent_of_strongest": "<1", "kinetic_energy_and_motion": "H 86%; turns NH₃ groups"}, {"frequency_cm-1": 685, "symmetry": "A1", "area_percent_of_strongest": 3, "kinetic_energy_and_motion": "H 84%; turns NH₃ groups"}, {"frequency_cm-1": 705, "symmetry": "A2", "area_percent_of_strongest": 2, "kinetic_energy_and_motion": "H 78%; turns NH₃ groups"}, {"frequency_cm-1": 717, "symmetry": "A1", "area_percent_of_strongest": 1, "kinetic_energy_and_motion": "H 57%, O 31%; turns NH₃ groups"}, {"frequency_cm-1": 728, "symmetry": "A2", "area_percent_of_strongest": "<1", "kinetic_energy_and_motion": "H 66%, O 21%; turns NH₃ groups"}, {"frequency_cm-1": 737, "symmetry": "B2", "area_percent_of_strongest": "<1", "kinetic_energy_and_motion": "O 61%, H 31%; bends CO₃ groups"}, {"frequency_cm-1": 742, "symmetry": "B2", "area_percent_of_strongest": "<1", "kinetic_energy_and_motion": "O 84%; bends CO₃ groups"}, {"frequency_cm-1": 743, "symmetry": "A2", "area_percent_of_strongest": "<1", "kinetic_energy_and_motion": "O 79%; bends CO₃ groups"}, {"frequency_cm-1": 746, "symmetry": "A1", "area_percent_of_strongest": "<1", "kinetic_energy_and_motion": "O 62%, H 30%; bends CO₃ groups"}, {"frequency_cm-1": 746, "symmetry": "B1", "area_percent_of_strongest": "<1", "kinetic_energy_and_motion": "O 87%; bends CO₃ groups"}, {"frequency_cm-1": 750, "symmetry": "A1", "area_percent_of_strongest": "<1", "kinetic_energy_and_motion": "O 90%; bends CO₃ groups"}, {"frequency_cm-1": 754, "symmetry": "B1", "area_percent_of_strongest": "<1", "kinetic_energy_and_motion": "O 89%; bends CO₃ groups"}, {"frequency_cm-1": 758, "symmetry": "A2", "area_percent_of_strongest": "<1", "kinetic_energy_and_motion": "O 76%, H 16%; bends CO₃ groups"}, {"frequency_cm-1": 762, "symmetry": "B2", "area_percent_of_strongest": "<1", "kinetic_energy_and_motion": "H 51%, O 39%; turns NH₃ groups"}, {"frequency_cm-1": 763, "symmetry": "B1", "area_percent_of_strongest": "<1", "kinetic_energy_and_motion": "H 83%; turns NH₃ groups"}, {"frequency_cm-1": 837, "symmetry": "A1", "area_percent_of_strongest": "<1", "kinetic_energy_and_motion": "C 78%, O 22%; bends CO₃ groups"}, {"frequency_cm-1": 839, "symmetry": "B1", "area_percent_of_strongest": "<1", "kinetic_energy_and_motion": "C 77%, O 23%; bends CO₃ groups"}, {"frequency_cm-1": 839, "symmetry": "B2", "area_percent_of_strongest": "<1", "kinetic_energy_and_motion": "C 77%, O 23%; bends CO₃ groups"}, {"frequency_cm-1": 840, "symmetry": "A2", "area_percent_of_strongest": "<1", "kinetic_energy_and_motion": "C 76%, O 22%; bends CO₃ groups"}, {"frequency_cm-1": 1095, "symmetry": "A2", "area_percent_of_strongest": "<1", "kinetic_energy_and_motion": "O 99%; stretches C–O symmetrically"}, {"frequency_cm-1": 1096, "symmetry": "B1", "area_percent_of_strongest": "<1", "kinetic_energy_and_motion": "O 100%; stretches C–O symmetrically"}, {"frequency_cm-1": 1105, "symmetry": "B2", "area_percent_of_strongest": 3, "kinetic_energy_and_motion": "O 99%; stretches C–O symmetrically"}, {"frequency_cm-1": 1106, "symmetry": "A1", "area_percent_of_strongest": 35, "kinetic_energy_and_motion": "O 99%; stretches C–O symmetrically"}, {"frequency_cm-1": 1270, "symmetry": "A1", "area_percent_of_strongest": 2, "kinetic_energy_and_motion": "H 85%, N 15%; bends NH₃ groups"}, {"frequency_cm-1": 1270, "symmetry": "A2", "area_percent_of_strongest": "<1", "kinetic_energy_and_motion": "H 84%, N 15%; bends NH₃ groups"}, {"frequency_cm-1": 1286, "symmetry": "B1", "area_percent_of_strongest": "<1", "kinetic_energy_and_motion": "H 83%; bends NH₃ groups"}, {"frequency_cm-1": 1286, "symmetry": "B2", "area_percent_of_strongest": "<1", "kinetic_energy_and_motion": "H 84%; bends NH₃ groups"}, {"frequency_cm-1": 1410, "symmetry": "B1", "area_percent_of_strongest": "<1", "kinetic_energy_and_motion": "C 71%, O 25%; stretches C–O antisymmetrically"}, {"frequency_cm-1": 1432, "symmetry": "A1", "area_percent_of_strongest": 1, "kinetic_energy_and_motion": "C 72%, O 26%; stretches C–O antisymmetrically"}, {"frequency_cm-1": 1453, "symmetry": "B2", "area_percent_of_strongest": "<1", "kinetic_energy_and_motion": "C 70%, O 25%; stretches C–O antisymmetrically"}, {"frequency_cm-1": 1468, "symmetry": "A2", "area_percent_of_strongest": "<1", "kinetic_energy_and_motion": "C 72%, O 27%; stretches C–O antisymmetrically"}, {"frequency_cm-1": 1473, "symmetry": "A1", "area_percent_of_strongest": "<1", "kinetic_energy_and_motion": "C 72%, O 26%; stretches C–O antisymmetrically"}, {"frequency_cm-1": 1522, "symmetry": "B2", "area_percent_of_strongest": "<1", "kinetic_energy_and_motion": "C 70%, O 28%; stretches C–O antisymmetrically"}, {"frequency_cm-1": 1526, "symmetry": "A2", "area_percent_of_strongest": "<1", "kinetic_energy_and_motion": "C 69%, O 27%; stretches C–O antisymmetrically"}, {"frequency_cm-1": 1539, "symmetry": "B1", "area_percent_of_strongest": "<1", "kinetic_energy_and_motion": "C 71%, O 29%; stretches C–O antisymmetrically"}, {"frequency_cm-1": 1633, "symmetry": "B1", "area_percent_of_strongest": 5, "kinetic_energy_and_motion": "H 94%; bends NH₃ groups"}, {"frequency_cm-1": 1633, "symmetry": "A1", "area_percent_of_strongest": 3, "kinetic_energy_and_motion": "H 94%; bends NH₃ groups"}, {"frequency_cm-1": 1636, "symmetry": "B2", "area_percent_of_strongest": 1, "kinetic_energy_and_motion": "H 92%; bends NH₃ groups"}, {"frequency_cm-1": 1639, "symmetry": "A2", "area_percent_of_strongest": "<1", "kinetic_energy_and_motion": "H 91%; bends NH₃ groups"}, {"frequency_cm-1": 1669, "symmetry": "B2", "area_percent_of_strongest": "<1", "kinetic_energy_and_motion": "H 95%; bends NH₃ groups"}, {"frequency_cm-1": 1670, "symmetry": "A1", "area_percent_of_strongest": 1, "kinetic_energy_and_motion": "H 95%; bends NH₃ groups"}, {"frequency_cm-1": 1671, "symmetry": "A2", "area_percent_of_strongest": "<1", "kinetic_energy_and_motion": "H 95%; bends NH₃ groups"}, {"frequency_cm-1": 1674, "symmetry": "B1", "area_percent_of_strongest": "<1", "kinetic_energy_and_motion": "H 95%; bends NH₃ groups"}, {"frequency_cm-1": 3364, "symmetry": "B2", "area_percent_of_strongest": 2, "kinetic_energy_and_motion": "H 97%; stretches N–H symmetrically"}, {"frequency_cm-1": 3364, "symmetry": "B1", "area_percent_of_strongest": 1, "kinetic_energy_and_motion": "H 97%; stretches N–H symmetrically"}, {"frequency_cm-1": 3368, "symmetry": "A1", "area_percent_of_strongest": 100, "kinetic_energy_and_motion": "H 97%; stretches N–H symmetrically"}, {"frequency_cm-1": 3370, "symmetry": "A2", "area_percent_of_strongest": 3, "kinetic_energy_and_motion": "H 97%; stretches N–H symmetrically"}, {"frequency_cm-1": 3441, "symmetry": "A1", "area_percent_of_strongest": 26, "kinetic_energy_and_motion": "H 92%; stretches N–H antisymmetrically"}, {"frequency_cm-1": 3443, "symmetry": "A2", "area_percent_of_strongest": 2, "kinetic_energy_and_motion": "H 92%; stretches N–H antisymmetrically"}, {"frequency_cm-1": 3445, "symmetry": "B2", "area_percent_of_strongest": 10, "kinetic_energy_and_motion": "H 92%; stretches N–H antisymmetrically"}, {"frequency_cm-1": 3447, "symmetry": "B1", "area_percent_of_strongest": 5, "kinetic_energy_and_motion": "H 92%; stretches N–H antisymmetrically"}, {"frequency_cm-1": 3491, "symmetry": "A1", "area_percent_of_strongest": 13, "kinetic_energy_and_motion": "H 92%; stretches N–H antisymmetrically"}, {"frequency_cm-1": 3492, "symmetry": "A2", "area_percent_of_strongest": 5, "kinetic_energy_and_motion": "H 92%; stretches N–H antisymmetrically"}, {"frequency_cm-1": 3494, "symmetry": "B1", "area_percent_of_strongest": 5, "kinetic_energy_and_motion": "H 92%; stretches N–H antisymmetrically"}, {"frequency_cm-1": 3497, "symmetry": "B2", "area_percent_of_strongest": 1, "kinetic_energy_and_motion": "H 92%; stretches N–H antisymmetrically"}], "optical_modes_by_where_symmetry_allows_them": {"Raman": "27A2", "Raman and infrared": "26A1 + 26B1 + 26B2"}, "mean_electronic_permittivity": 2.45}, "ground_state": {"method": "r²SCAN+rVV10", "program": "dft", "energy_above_hull_meV_per_atom": 3, "magnetic_order": "none"}, "notes_on_the_results": {"notes": ["Its lines under 50 cm⁻¹ aren't counted among the strongest, in the shares or in the efficiencies. They lie close to the laser's own line, and their areas go nearly as the inverse square of an unsure frequency. As calculated, and in percent of the strongest line above 50 cm⁻¹, those areas are 6 at 45 and 26 at 49 cm⁻¹.", "In the vibration at 3368 cm⁻¹, with the largest move of an atom taken as 0.1 Å, the first-order changes of length include +0.05 to +0.10 Å for N–H (1.02 Å long).", "For the three strongest lines above 50 cm⁻¹, the sites with at least 15% of the kinetic energy are: H2 (52%) and H3 (31%) in the A1 line at 3368 cm⁻¹; O1 (40%), O3 (26%) and O2 (21%) in the A1 line at 378 cm⁻¹; O1 (34%), O2 (34%) and O3 (31%) in the A1 line at 1106 cm⁻¹. An element's sites are numbered in the structure's order.", "A separate calculation of its harmonic spectrum, by frozen waves, found no imaginary mode at its own wavevectors."]}, "run_times": {"this_property": ["r²SCAN+rVV10 finite-difference Γ-point phonons with their ground state (36 atoms, 45 k-points): 7.3 min on 16 vCPUs (Intel Xeon).", "r²SCAN DFPT permittivity and Born charges with their ground state (36 atoms, 45 k-points, further k-points of its own for the field's response): 20 s on 16 vCPUs (AMD EPYC).", "r²SCAN DFPT Raman tensors and χ⁽²⁾ with their ground state (36 atoms, 12 k-points, 45-point k-mesh for the density and further k-points of its own for the field's response): 2.4 min on 16 vCPUs (Intel Xeon).", "Together these used 2.7 vCPU-hours."]}}